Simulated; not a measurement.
{"material": "amorphous Si₉₄H₆ at 2.192 g/cm³", "family": "covalent amorphous films", "design": {"base": "Si", "second": "H", "second_percent": 6, "third": null, "third_percent": 0, "fourth": null, "fourth_percent": 0, "packing": 95}, "nominal_atomic_percent": {"H": 6.0, "Si": 94.0}, "method": "One cell of this glass, which learned potentials quenched from the melt and DFT then relaxed. One cell's values scatter about the glass's. Springs hindered gas molecules from forming while it was hot, and where there is Si they also hinder any O from bonding to C or H. The density is an input. So fast a quench leaves far more dangling bonds than a real film has, and the composition may really crystallise or unmix. VASP then calculated the cells in r²SCAN+rVV10 at one k-point, without spin. A cell counts as relaxed if no force is over 0.15 eV/Å. A learned potential proposes how the ions follow a strain or a field, and directions in which it slides are pinned. That can leave one cell's modulus a fifth too high. The moduli are Voigt's averages, an upper bound. Neighbours are counted within 0.4 Å of the sum of their covalent radii but not across four-membered rings, and their means are over the atoms other than hydrogen. The mean bond length averages each kind of bond's median, and leaves out bonds to hydrogen. The formation energy is from the elements' crystals and molecules, whose runs had their own cutoff and k-meshes, with no correction. The electrons' responses are plain r²SCAN's. The spectrum is of independent electrons on a finer mesh, with the empty bands raised by HSE06's shift. The index is at 633 nm, from ε∞ in a finite field, with that spectrum's dispersion. A defect's absorption can pull a cell's index below √ε∞.", "check_against_measurements": {"summary": "Against measurements on deposited films, at their measured densities, this method's mean error, and its root-mean-square error in a change, were: Young's modulus 15% high and 31% (9 cases, and 4 with no value); index 31% high and 76% (10 cases, and 7 with no value); dielectric constant κ 4% low and 23% (13 cases, and 1 with no value). Over amorphous materials of all sorts, they were 1% high and 2% for 50 bond lengths, and 1% high and 13% for 53 coordination numbers. The index did no better than predicting no change. No formation energy or thermal conductivity was compared.", "properties": {"Young's modulus": {"bar": "missed, with an error in a change of 31%, against a bar of 22% and 143% for predicting no change", "least_change_taken_as_resolved": "37%"}, "dielectric constant κ": {"bar": "missed, with an error in a change of 23%, against a bar of 15% and 40% for predicting no change", "least_change_taken_as_resolved": "27%"}, "mean bond length": {"bar": "missed, with an error in a change of 2.7% among films, against a bar of 2% and 22% for predicting no change", "least_change_taken_as_resolved": "4%"}, "mean coordination number": {"bar": "missed, with an error in a change of 13% (15% among films), against a bar of 10% and 69% for predicting no change", "least_change_taken_as_resolved": "17%"}}, "failed": {"refractive index": "an error in a change of 76%, against a bar of 3.5% and 18% for predicting no change"}}, "atoms_in_the_cell": {"H": 6, "Si": 96}, "density_g_per_cm3": 2.192, "youngs_modulus_gpa": 107.922, "mean_coordination": 3.958, "mean_bond_length_angstrom": 2.369, "formation_energy_ev_per_atom": 0.27, "pressure_gpa": -2.056, "bulk_modulus_gpa": 61.889, "shear_modulus_gpa": 44.619, "hse06_gap_between_levels_at_gamma_ev": 0.343, "failures": ["It gave no response to a field. Its gap in r²SCAN is under 0.25 eV, which is too narrow for a finite field."], "structure_from_the_learned_potential": {"cubic_cell_side_angstrom": 12.697, "positions_angstrom": {"H": [[6.449, 9.056, 9.357], [2.688, 8.602, 8.026], [4.81, 12.504, 8.318], [4.739, 1.422, 5.892], [4.633, 11.864, 11.019], [4.429, 10.677, 6.184]], "Si": [[8.244, 2.582, 9.114], [2.999, 5.643, 5.164], [10.122, 3.884, 2.185], [3.4, 2.085, 5.763], [6.1, 3.997, 3.873], [11.116, 11.511, 0.733], [7.057, 0.834, 10.394], [4.864, 11.598, 3.19], [12.17, 1.448, 7.849], [6.024, 9.625, 2.381], [3.331, 6.681, 1.295], [11.496, 8.912, 8.328], [1.673, 4.028, 2.935], [9.744, 4.433, 8.235], [0.255, 8.186, 3.674], [9.44, 10.041, 4.6], [0.554, 3.444, 7.097], [6.784, 1.998, 7.267], [6.93, 12.655, 3.548], [9.245, 8.41, 8.101], [3.615, 5.682, 7.414], [12.289, 6.616, 5.293], [6.483, 8.15, 5.928], [1.33, 5.54, 1.148], [11.234, 9.205, 10.675], [11.78, 10.037, 4.375], [0.823, 4.692, 5.033], [4.612, 2.658, 0.354], [3.646, 7.263, 3.554], [5.625, 9.347, 0.02], [3.577, 12.124, 1.327], [12.271, 4.753, 10.816], [7.137, 12.613, 5.889], [11.647, 2.492, 0.996], [10.27, 7.335, 0.938], [2.614, 1.438, 0.627], [5.254, 1.117, 8.906], [9.114, 4.4, 5.967], [6.946, 5.892, 0.435], [9.382, 12.167, 5.533], [7.492, 2.233, 3.195], [12.137, 2.493, 11.359], [8.807, 8.151, 5.839], [9.576, 9.731, 0.937], [2.142, 7.155, 10.81], [1.834, 10.068, 12.155], [6.211, 10.471, 6.661], [3.342, 11.033, 4.936], [2.176, 7.256, 8.432], [1.346, 11.786, 10.397], [10.568, 0.814, 3.967], [10.853, 12.269, 7.292], [12.305, 10.532, 6.792], [9.416, 6.046, 2.703], [9.133, 6.4, 9.412], [5.887, 7.725, 3.72], [10.146, 0.792, 1.551], [12.032, 4.892, 8.476], [1.948, 0.167, 5.651], [4.367, 3.918, 11.04], [8.269, 2.183, 0.988], [0.345, 8.308, 11.909], [11.819, 11.425, 11.096], [3.497, 8.406, 12.328], [7.083, 7.807, 11.613], [4.792, 5.023, 0.391], [10.147, 5.803, 11.6], [8.885, 9.44, 11.434], [0.259, 0.595, 3.895], [9.975, 6.344, 4.961], [6.768, 4.211, 6.176], [12.564, 7.372, 1.383], [6.775, 4.06, 10.418], [6.405, 1.116, 12.607], [1.801, 4.985, 11.58], [8.347, 4.216, 12.26], [5.929, 6.202, 7.409], [0.924, 2.033, 2.166], [0.966, 12.219, 7.828], [3.34, 2.33, 9.689], [3.754, 3.73, 4.057], [10.242, 12.233, 9.568], [1.639, 1.345, 11.122], [7.052, 5.924, 2.779], [12.621, 11.396, 2.598], [1.923, 10.561, 1.743], [7.406, 9.93, 8.601], [10.637, 1.804, 9.67], [8.166, 11.412, 10.204], [2.39, 9.216, 3.661], [6.844, 6.297, 9.675], [9.553, 2.859, 4.219], [5.21, 11.679, 12.392], [12.653, 7.001, 7.627], [8.145, 10.587, 2.683], [2.835, 3.403, 7.663]]}}, "structure_relaxed_by_dft": {"cubic_cell_side_angstrom": 12.697, "positions_angstrom": {"H": [[6.56, 9.042, 9.439], [2.684, 8.589, 8.1], [4.733, 12.511, 8.275], [4.741, 1.381, 5.85], [4.673, 11.838, 10.976], [3.972, 10.554, 6.051]], "Si": [[8.263, 2.533, 9.104], [2.985, 5.66, 5.142], [10.345, 3.981, 2.388], [3.417, 2.087, 5.734], [6.109, 4.009, 3.858], [11.13, 11.518, 0.744], [7.006, 0.813, 10.37], [4.847, 11.625, 3.167], [12.206, 1.464, 7.834], [5.999, 9.627, 2.394], [3.306, 6.708, 1.267], [11.534, 8.916, 8.323], [1.67, 4.038, 2.917], [9.776, 4.444, 8.232], [0.238, 8.18, 3.643], [9.441, 10.022, 4.639], [0.588, 3.457, 7.083], [6.785, 1.996, 7.248], [6.937, 12.653, 3.595], [9.293, 8.394, 8.126], [3.616, 5.688, 7.387], [12.295, 6.63, 5.296], [6.449, 8.218, 5.976], [1.309, 5.544, 1.142], [11.261, 9.206, 10.671], [11.783, 10.032, 4.369], [0.795, 4.685, 5.013], [4.646, 2.674, 0.416], [3.643, 7.262, 3.529], [5.635, 9.321, 0.026], [3.563, 12.145, 1.288], [12.242, 4.823, 10.857], [7.153, 12.555, 5.95], [11.606, 2.487, 1.003], [10.253, 7.361, 0.95], [2.616, 1.484, 0.594], [5.21, 1.116, 8.859], [9.098, 4.41, 5.975], [6.947, 5.894, 0.437], [9.395, 12.149, 5.577], [7.51, 2.244, 3.174], [12.098, 2.556, 11.366], [8.771, 8.142, 5.875], [9.566, 9.747, 0.952], [2.133, 7.029, 10.835], [1.832, 10.056, 12.104], [6.103, 10.508, 6.86], [3.216, 11.048, 4.82], [2.181, 7.221, 8.466], [1.341, 11.838, 10.421], [10.585, 0.798, 4.001], [10.918, 12.241, 7.295], [12.382, 10.497, 6.768], [9.416, 6.08, 2.718], [9.126, 6.386, 9.435], [5.885, 7.742, 3.76], [10.117, 0.77, 1.599], [12.065, 4.878, 8.502], [1.914, 0.215, 5.597], [4.576, 3.821, 11.037], [8.217, 2.067, 0.937], [0.362, 8.272, 11.883], [11.829, 11.425, 11.106], [3.508, 8.391, 12.268], [7.119, 7.799, 11.615], [4.762, 5.081, 0.287], [10.13, 5.829, 11.617], [8.908, 9.466, 11.435], [0.259, 0.63, 3.872], [9.979, 6.371, 4.991], [6.76, 4.225, 6.172], [12.549, 7.377, 1.378], [6.898, 4.038, 10.434], [6.36, 1.08, 12.599], [1.769, 4.849, 11.623], [8.386, 4.199, 12.318], [5.923, 6.225, 7.397], [0.918, 2.047, 2.134], [0.967, 12.22, 7.822], [3.35, 2.398, 9.69], [3.763, 3.747, 4.045], [10.28, 12.249, 9.57], [1.619, 1.438, 11.107], [7.037, 5.934, 2.787], [12.628, 11.406, 2.607], [1.898, 10.572, 1.659], [7.47, 9.92, 8.614], [10.654, 1.831, 9.641], [8.204, 11.428, 10.201], [2.359, 9.212, 3.538], [6.83, 6.282, 9.672], [9.559, 2.842, 4.272], [5.203, 11.643, 12.371], [12.664, 6.991, 7.637], [8.131, 10.57, 2.729], [2.862, 3.414, 7.639]]}}, "run_times": ["melt and quenches on learned NEPs in LAMMPS, and an anneal on PET-MAD-S 1.6, 6 runs (102 to 103 atoms): 4,016 to 4,955 s each on 4 vCPUs (AMD EPYC).", "r²SCAN+rVV10 relaxation in VASP, 6 runs (102 to 103 atoms): 247 to 619 s each on 16 vCPUs (AMD EPYC).", "r²SCAN response to a field in VASP, with no result, 3 runs: 35 to 88 s each on 16 vCPUs (AMD EPYC, Intel Xeon).", "r²SCAN+rVV10 elastic constants in VASP, 6 runs (102 to 103 atoms): 446 to 974 s each on 16 vCPUs (AMD EPYC, Intel Xeon).", "HSE06 levels in VASP, 4 runs (102 to 103 atoms): 62 to 459 s each on 16 vCPUs (AMD EPYC).", "r²SCAN optical spectrum in VASP, 4 runs (102 to 103 atoms): 207 to 531 s each on 16 vCPUs (AMD EPYC, Intel Xeon).", "r²SCAN response to a field in VASP (103 atoms): 1,248 s on 16 vCPUs (AMD EPYC).", "r²SCAN+rVV10 force constants in VASP (103 atoms): 535 s on 16 vCPUs (AMD EPYC)."]}